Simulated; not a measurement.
{"formula": "CeWO4Cl", "space_group": "P2_1/c", "property": "a calculation that gave no result", "of": "the paramagnet's gap, local moments and mass enhancement, from its d electrons' repulsion", "method": {"name": "DFT+DMFT, starting from the crystal as relaxed in r²SCAN+U (U = 1 eV on Ce and 3 eV on W)", "program": "Quantum ESPRESSO 7.5", "settings": {"double_counting": "following", "kelvin": 600, "anion_u": true}, "in_general": "Dynamical mean-field theory solves open d shells' density–density repulsion by quantum Monte Carlo, without magnetic order, spin–orbit coupling or correlations between atoms. It starts from DFT, with a fixed U lowering anions' p levels. U is from linear response (±0.5 eV), and J 70% of the atom's. Gaps are mostly within 1 eV of measurement (Fe₂O₃'s is nearly doubled), γ within about threefold. Some Mott insulators stay metallic. Its bands are r²SCAN's, or PBEsol's if that loop fails, lets a d count run away or loses a high spin. In our tests its gaps on r²SCAN's and PBEsol's bands differed by up to about 0.8 eV, either way. On r²SCAN's its γ was lower in 9 of 10 metals, typically by 15%, and so further below measurement in 8. On r²SCAN's bands over a third of the high-spin oxides of Mn, Fe and Co didn't settle, and so got no values. On PBEsol's, the fluoride MnF₂'s gap is 2 to 4 eV too narrow. Quantum ESPRESSO gives the bands and U. TRIQS gives the orbitals and lattice sums, and w2dynamics the Monte Carlo, which TRIQS repeats. Our own scripts run the loop, fit the self-energy, and derive gaps, masses and γ."}, "notes": ["Its times may leave out other runs that it had begun."], "structure": {"cell": {"a": 19.69, "b": 5.961, "c": 7.734, "beta": 101.31}, "sites": [["Ce", "4e", 0.1049, 0.193, 0.1787], ["Ce", "4e", 0.3951, 0.6947, 0.574], ["W", "4e", 0.1776, 0.7486, 0.4875], ["W", "4e", 0.3225, 0.248, 0.8104], ["O", "4e", 0.1333, 0.0188, 0.4734], ["O", "4e", 0.1353, 0.0138, 0.91], ["O", "4e", 0.1701, 0.6854, 0.7148], ["O", "4e", 0.2321, 0.2482, 0.241], ["O", "4e", 0.2679, 0.7419, 0.0091], ["O", "4e", 0.3295, 0.1851, 0.0449], ["O", "4e", 0.3652, 0.5136, 0.2759], ["O", "4e", 0.3667, 0.5186, 0.8398], ["Cl", "4e", 0.0103, 0.734, 0.6311], ["Cl", "4e", 0.4896, 0.234, 0.1206]], "relaxed_in": "r²SCAN+U (U = 1 eV on Ce and 3 eV on W)", "starting_structure": "a measured one from the Crystallography Open Database"}, "notes_on_the_results": {"notes": ["In PBEsol without spin, the d shells of W1 and W2 have under 0.25 states in the nearest 1.5 eV of the filled bands or of the empty ones. That is this method's cut-off, so it finds no open shell to correlate. Ce is taken as trivalent, as its moment in the ground state suggests, and Nd's pseudopotential, which has no 4f levels, stands in for it."]}, "run_times": {"this_calculation": ["Quantum ESPRESSO, PBEsol ground state with its orbital projections (56 atoms): 4.1 min on 16 vCPUs (AMD EPYC)."]}}